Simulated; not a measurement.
{"formula": "SrAg2SiSe2S2", "space_group": "C2", "property": "piezoelectric response", "method": {"name": "r²SCAN, from the Berry phases and stresses of strained cells, the Born charges and the vibrations at Γ, at 0 K", "program": "dft", "known_error": "In our tests of r²SCAN on three crystals like wurtzite, d₃₃ was 2 to 20% from the measured one, and a soft crystal's coefficients, or those whose electrons' and atoms' parts largely cancel, can be much further off."}, "notes": ["The coefficients are the independent ones of one domain, in Voigt's notation, with x along a and y in the plane of a and b. e is for a held strain, and d for a free crystal. Both change sign in the inverted crystal.", "The remaining notes are on the crystal's structure and ground state.", "r²SCAN puts Cu's and Ag's filled d levels too high, so such a compound's gap is typically 0.6 to 1.1 eV too narrow, and can close."], "structure": {"cell": {"a": 10.352, "b": 6.9, "c": 7.039, "beta": 131.32}, "sites": [["Ag", "4c", 0.1958, 0, 0.6815], ["Sr", "2a", 0, 1.0045, 0], ["Si", "2b", 0, 0.4922, 0.5], ["Se", "4c", 0.1583, 0.6876, 0.849], ["S", "4c", 0.1621, 0.3183, 0.4833]], "relaxed_in": "r²SCAN", "starting_structure": "a calculated one from the Open Quantum Materials Database"}, "values": {"largest_longitudinal_e_C_per_m2": 0.54, "largest_longitudinal_d_pC_per_N": 15.6, "largest_shear_d_pC_per_N": 31.8, "size_of_hydrostatic_d_pC_per_N": 5.8, "largest_longitudinal_g_mV_m_per_N": 106, "largest_thickness_coupling_k2_percent": 2.8, "largest_shear_thickness_coupling_k2_percent": 5.3, "largest_clamped_film_e31f_C_per_m2": 0.54, "largest_harvesting_figure_GPa": 1.9, "e_C_per_m2": {"e14": 0.1, "e16": -0.06, "e21": 0.03, "e22": -0.22, "e23": -0.38, "e25": 0.27, "e34": -0.28, "e36": 0.28}, "d_pC_per_N": {"d14": 6.0, "d16": -3.0, "d21": 3.3, "d22": 0.9, "d23": -9.9, "d25": 28.9, "d34": -16.5, "d36": 14.2}, "elastic_constants_GPa": {"C11": 66.7, "C12": 41.9, "C13": 23.2, "C22": 101, "C23": 37.7, "C33": 56.5, "C44": 17.3, "C55": 10.1, "C66": 20.2, "C15": 0.2, "C25": -2.4, "C35": 2.6, "C46": 0.5}}, "ground_state": {"method": "r²SCAN", "program": "dft", "energy_above_hull_meV_per_atom": 22, "magnetic_order": "none"}, "notes_on_the_results": {"notes": ["The longitudinal e is largest in size along (x, y, z) = (−0.37, 0.63, 0.68), at −0.54 C/m². Of that, −0.13 comes from the electrons with the atoms held, and −0.41 from the atoms' shifts.", "A plate's most nearly longitudinal thickness vibration has a coupling k² of up to 2.8%, with the plate's normal along (x, y, z) = (−0.41, 0.53, 0.74). Along it, the static permittivity with the cell held is 16.0, and the stiffness against stretching is 64 GPa. A shear thickness vibration's k² is up to 5.3%, with the normal along (x, y, z) = (−0.50, 0.00, 0.87). Its motion is along (x, y, z) = (0.00, 1.00, 0.00), with an e of 0.39 C/m² in size and a stiffness at zero field of 17.6 GPa. The static permittivity along that normal is 17.3.", "In a film that its substrate holds in the plane, the transverse coefficient e₃₁,f, which is the charge on its faces for a stretch in the plane, is up to 0.54 C/m² in size, with the film's normal along (x, y, z) = (−0.29, 0.40, 0.87). With that normal, e₃₁,f is +0.54 C/m² for a stretch along (x, y, z) = (0.54, 0.82, −0.19), against +0.26 for one across that. Of the +0.54, +0.13 comes from the electrons with the atoms held, and +0.41 from the atoms' shifts, to which the vibration at 75 cm⁻¹ (53% Sr, 21% Se and 16% Ag, by kinetic energy) gives +0.35. The harvesting figure e₃₁,f²/ε is up to 1.9 GPa, with the normal along (x, y, z) = (−0.30, 0.41, 0.86), where the film's relative permittivity is 17.2.", "In size, the largest longitudinal d is 15.6 pC/N, along (x, y, z) = (−0.42, 0.57, 0.71). The largest voltage coefficient g of a plate with electrodes on its faces, which is d over the free crystal's permittivity, both along its normal, is 106 mV m/N, along (x, y, z) = (−0.44, 0.60, 0.66). The largest shear coefficient of any cut is 31.8 pC/N in size, with the field along b, and the shear in the plane normal to the field. The hydrostatic coefficient, which is the polarisation that an equal pressure on all sides gives, is 5.8 pC/N in size. For a field along the polar axis, in whichever sense gives the larger result, the least of the three principal strain coefficients is −12.6 pC/N."]}, "run_times": {"this_property": ["r²SCAN DFPT Γ-point phonons, permittivity and Born charges with their ground state (8 atoms, 5×5×5 k-mesh, further k-points of its own for the field's response): 58 s on 16 vCPUs (AMD EPYC).", "r²SCAN single point with Berry-phase polarisation, 5 runs (8 atoms, 6×6×6 k-mesh): 32 to 38 s each on 4 vCPUs (AMD EPYC), summing to 2.9 min.", "r²SCAN single point with Berry-phase polarisation, 4 runs (8 atoms, 6×6×6 k-mesh): 12 to 15 s each on 16 vCPUs (AMD EPYC), summing to 53 s.", "Together these used 41 vCPU-minutes."]}}